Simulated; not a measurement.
{"formula": "YCoSiN", "space_group": "P4/nmm", "property": "magnetic ground state among collinear orders", "method": {"name": "r²SCAN", "program": "dft", "known_error": "On metals of V to Ni other than oxides and halides in our tests, it told rightly whether a magnet has a net moment or is an antiferromagnet in 82 of 96, made strong magnets' net moments 14% too large on average, and gave moments to 13 of 22 that have no magnetic order. Its competing phases and elements may have used any of our builds. Put on one zero, their energies agreed within 0.13 meV per atom in nine of ten, but about one magnetic run in fifty ended in another state."}, "structure": {"origin_choice": 2, "cell": {"a": 3.668, "c": 8.014}, "sites": [["Y", "2c", 0.25, 0.25, 0.341], ["Co", "2a", 0.75, 0.25, 0], ["Si", "2c", 0.25, 0.25, 0.8474], ["N", "2c", 0.25, 0.25, 0.6276]], "relaxed_in": "r²SCAN", "starting_structure": "a calculated one from the Alexandria database"}, "values": {"magnetic_order": "none", "kind_of_order_is_decided_in_this_method": true, "net_moment_μB_per_formula_unit": 0.0}, "ground_state": {"method": "r²SCAN", "program": "dft", "energy_above_hull_meV_per_atom": 44}, "notes_on_the_results": {"notes": ["No lower state came from starting with parallel or opposed spins."]}}